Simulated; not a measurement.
{"title": "First ligand exchange, on α-cristobalite SiO₂(101) with 4.9 single silanols per nm²: VCp₂ binds at O–H and loses Cp as CpH", "sort": "first ligand exchange", "process": "Steps of this sort occur in a precursor's half-cycle of atomic layer deposition. These molecules and this surface are one of many combinations that were calculated for comparison, and need not be a working process.", "equation": "O–H* + VCp₂ → O–V(C₅H₅)* + CpH", "notation": "A star marks what is bound to the surface. Cp is cyclopentadienyl.", "surface": "α-cristobalite SiO₂(101) with 4.9 single silanols per nm²", "molecules": ["VCp₂, bis(cyclopentadienyl)vanadium", "CpH, cyclopentadiene"], "series": [{"series": "on α-cristobalite SiO₂(101) with 4.9 single silanols per nm²: M(C₅H₅)₂ binds at O–H and loses Cp as CpH", "what_changes": "the central atom M", "here": "V"}], "method": {"slab": "The slab was cut from the bulk crystal, with two sheets of tetrahedra. Its lowest layers are held at the bulk's places, and their cut bonds are capped with H. Its top was annealed with the learned potential PET-MAD-S 1.6, and r²SCAN+rVV10 then chose among several forms. The cell has r²SCAN+rVV10's own lattice constants. For this record DFT relaxed all but the 40 held atoms of the slab's 112 (Si₃₂H₁₆O₆₄), in a periodic cell of 12.86 by 12.86 Å at 99° (1.63 nm²) that is 27.5 Å high.", "dft": "Plane-wave PAW DFT in our DFT code, with a cutoff of 540 eV (around which the plane waves fade out), the Γ point alone, Gaussian smearing of 0.01 eV and a dipole correction. Each gas is one molecule in a box, at the same cutoff. Structures were converged on r²SCAN+rVV10's own forces, to 0.03 eV/Å unless a doubt says otherwise, by our optimiser, in which a learned potential only chooses the next point. Each energy is then a single point with a search for lower electronic states, magnetic ones included. The values in HSE06-D3(BJ), rev-vdW-DF2 and RPBE are such single points on r²SCAN+rVV10's structures, and not those methods' own minima or saddles. RPBE has no dispersion term, so can put a state that dispersion binds, as it does a large adsorbed molecule, far too high. The values on a finer k-mesh are single points on the same structures. VASP 6.6.1 repeated r²SCAN+rVV10's single points, with its own PAW datasets and a cutoff of 600 eV.", "search": "Paths were searched with the potential PET-MAD (PET-MAD-S 1.6, learned from r²SCAN without spin), with D3(BJ) added. From 16 choices of reacting atoms it relaxed 224 poses with the bonds half made, tried to climb from 32 of them to saddles, and drove the bonds from 20 other starts, and found 50 paths, repeats included. The choices were of these sorts: at an OH bonded to one Si, with that group's own hydrogen; at an OH bonded to one Si, with the proton of a neighbour, an OH bonded to one Si; at an OH bonded to one Si, with that group's own hydrogen, from a start that also touches an OH bonded to one Si. A second learned potential made 171 further searches for saddles and relaxed 200 poses of the adsorbed gas. The path that is given began as the second potential's proposal. 9 of the lowest paths were then tried in DFT. The record gives one that runs downhill from the gas if there is one, and otherwise the lowest, preferring those without side reactions. Each saddle has a negative curvature in DFT, and was followed down on both sides. A lower path, or another reaction altogether, may exist. Any barrier between the gas and the path's start wasn't searched for in DFT.", "zero_point_terms": "They are harmonic, from the vibrations of 14 atoms at and around the reacting bonds, with all the others held. Each is for r²SCAN+rVV10's own states, and needn't suit a method whose value is between others. None is given for a value whose free molecule isn't wholly among those atoms.", "warnings": "The optimiser's points go through the program's interface for dynamics, which can warn of a trajectory's energy whenever the search jumps to an unrelated structure. A real change of electronic state at a given structure shows against its single point, and is then listed as a doubt."}, "known_errors": ["This sort of step missed our check against measurements. Against 4 measured apparent activation energies, of silanes with silica's OH and of water with Al–CH₃, with zero-point terms added, r²SCAN+rVV10 was off by 0.27 eV on average (31% of their mean size), and too low in 2. On the same structures the error was 0.26 eV (30%) in HSE06-D3(BJ), 0.28 eV (33%) in rev-vdW-DF2, 0.48 eV (56%) in RPBE. Of 5 differences over 0.3 eV between those cases, r²SCAN+rVV10 had the right sign in 3, and was off by 0.45 eV (55%) on average. One reference was measured in supercritical CO₂, and one is our slope through two measured rates. No barrier of a metal precursor, or on a nitride, was checked. As a rough test of energies, one molecule's ligand exchanges in r²SCAN+rVV10 released this share of a whole cycle's measured heat, which includes the film's condensation: 72% for Al₂O₃.", "In 97 random steps of this kind, searched with one potential, a second search with twice the tries found a path more than 0.1 eV lower, or one with no barrier, in 16, where barriers averaged 0.9 eV. Three slower ones hadn't ended, and neither search can find a mechanism that wasn't among its routes.", "On our structures, mostly of non-metals, VASP's single points repeated 133 of r²SCAN+rVV10's barriers to 0.008 eV on average (1% of their mean size), and 159 reaction energies to 0.012 eV (1%). A finer k-mesh moved such values by under 0.01 eV on average (under 1%), and by 0.17 eV at most.", "Energies are electronic ones, extrapolated to no smearing, with no zero-point, thermal or entropy terms and no spin–orbit coupling. They hold for this slab and coverage, and the slab's size wasn't varied for this case."], "reacting_bonds": {"site_and_mechanism": "at an OH bonded to one Si, with that group's own hydrogen", "bonds_to_form": ["H109–C124", "V113–O105"], "bonds_to_break": ["O105–H109"], "bonds_free_to_break_or_stay": ["V113–C124", "V113–C125", "V113–C126", "V113–C127", "V113–C128"]}, "outcome": "One saddle was found on the path. The path's largest rise is from the adsorbed complex to the products apart.", "values": [{"quantity": "barrier", "definition": "The energy of the saddle less that of the adsorbed complex. The path itself starts 0.06 eV above the latter, and no barrier between those two was calculated.", "eV": {"r²SCAN+rVV10": 1.1, "HSE06-D3(BJ)": 1.21, "rev-vdW-DF2": 1.12, "RPBE": 1.21, "r²SCAN+rVV10 on a finer k-mesh": 1.1, "r²SCAN+rVV10 in VASP": 1.11}, "agreement": "The slab's 3 methods with dispersion span 0.11 eV, or 10% of r²SCAN+rVV10's value.", "zero_point_term_to_add_eV": {"r²SCAN+rVV10": -0.15}}, {"quantity": "saddle's energy from the gas", "definition": "The energy of the saddle less that of the reactants apart. It's negative where the saddle lies below the gas's level.", "eV": {"r²SCAN+rVV10": 0.37, "HSE06-D3(BJ)": 0.4, "rev-vdW-DF2": 0.5, "RPBE": 1.51, "r²SCAN+rVV10 on a finer k-mesh": 0.37, "r²SCAN+rVV10 in VASP": 0.35}, "agreement": "The slab's 3 methods with dispersion agree on the sign, and span 0.13 eV, or 35% of r²SCAN+rVV10's value. RPBE, without dispersion, has the same sign as r²SCAN+rVV10."}, {"quantity": "reverse barrier", "definition": "The energy of the saddle less that of the path's end.", "eV": {"r²SCAN+rVV10": 0.8, "HSE06-D3(BJ)": 0.67, "rev-vdW-DF2": 0.85, "RPBE": 0.84, "r²SCAN+rVV10 on a finer k-mesh": 0.8}, "agreement": "The slab's 3 methods with dispersion span 0.18 eV, or 22% of r²SCAN+rVV10's value.", "zero_point_term_to_add_eV": {"r²SCAN+rVV10": -0.15}}, {"quantity": "largest rise", "definition": "Each method's own largest rise from one state to a later one, between the reactants and the products, among the states that it calculated. In r²SCAN+rVV10 it's from the adsorbed complex to the products apart.", "eV": {"r²SCAN+rVV10": 1.69, "HSE06-D3(BJ)": 1.63, "rev-vdW-DF2": 1.52, "RPBE": 1.51, "r²SCAN+rVV10 on a finer k-mesh": 1.69, "r²SCAN+rVV10 in VASP": 1.7}, "agreement": "The slab's 3 methods with dispersion span 0.17 eV, or 10% of r²SCAN+rVV10's value.", "zero_point_term_to_add_eV": {"r²SCAN+rVV10": -0.06}}, {"quantity": "adsorption energy", "definition": "The energy of the adsorbed complex less that of the reactants apart. It's negative where the gas binds, before it reacts. Only places near the reacting sites were searched.", "eV": {"r²SCAN+rVV10": -0.74, "HSE06-D3(BJ)": -0.82, "rev-vdW-DF2": -0.62, "RPBE": 0.3, "r²SCAN+rVV10 on a finer k-mesh": -0.74, "r²SCAN+rVV10 in VASP": -0.75}, "agreement": "The slab's 3 methods with dispersion agree on the sign, and span 0.20 eV, or 27% of r²SCAN+rVV10's value. RPBE, without dispersion, has the opposite sign to r²SCAN+rVV10."}, {"quantity": "reaction energy", "definition": "The energy of the products apart less that of the reactants apart. It's negative where the step releases energy. The surface after was relaxed from this path's end, and may not be in its lowest form.", "eV": {"r²SCAN+rVV10": 0.95, "HSE06-D3(BJ)": 0.81, "rev-vdW-DF2": 0.9, "RPBE": 1.05, "r²SCAN+rVV10 on a finer k-mesh": 0.95, "r²SCAN+rVV10 in VASP": 0.94}, "agreement": "The slab's 3 methods with dispersion agree on the sign, and span 0.14 eV, or 15% of r²SCAN+rVV10's value. RPBE, without dispersion, has the same sign as r²SCAN+rVV10."}, {"quantity": "reaction energy to the lowest product found", "definition": "The same equation's energy, to the lowest product of a separate search over sites and conformers, which a learned potential proposed and DFT relaxed. No path to that product was calculated. This case's series take this value. Its route or site, before it relaxed: at an OH bonded to one Si, with that group's own hydrogen, from a start that also touches an OH bonded to one Si. In it O98 is bonded to Si74 and V113; O105 is bonded to H109, Si81 and V113; V113 is bonded to O98, O105, C128, C126, C127, C124 and C125.", "eV": {"r²SCAN+rVV10": 0.48, "HSE06-D3(BJ)": 0.36, "rev-vdW-DF2": 0.52, "RPBE": 0.77, "r²SCAN+rVV10 on a finer k-mesh": 0.48, "r²SCAN+rVV10 in VASP": 0.48}, "agreement": "The slab's 3 methods with dispersion agree on the sign, and span 0.16 eV, or 33% of r²SCAN+rVV10's value. RPBE, without dispersion, has the same sign as r²SCAN+rVV10."}, {"quantity": "reaction energy before anything leaves", "definition": "The energy of the path's end less that of the reactants apart.", "eV": {"r²SCAN+rVV10": -0.44, "HSE06-D3(BJ)": -0.27, "rev-vdW-DF2": -0.36, "RPBE": 0.67, "r²SCAN+rVV10 on a finer k-mesh": -0.44}, "agreement": "The slab's 3 methods with dispersion agree on the sign, and span 0.17 eV, or 39% of r²SCAN+rVV10's value. RPBE, without dispersion, has the opposite sign to r²SCAN+rVV10."}, {"quantity": "desorption energy of what leaves", "definition": "The energy of the products apart less that of the path's end. It includes the surface's relaxation afterwards, and no barrier to it was searched for.", "eV": {"r²SCAN+rVV10": 1.38, "HSE06-D3(BJ)": 1.08, "rev-vdW-DF2": 1.26, "RPBE": 0.38, "r²SCAN+rVV10 on a finer k-mesh": 1.38}, "agreement": "The slab's 3 methods with dispersion agree on the sign, and span 0.30 eV, or 22% of r²SCAN+rVV10's value. RPBE, without dispersion, has the same sign as r²SCAN+rVV10.", "zero_point_term_to_add_eV": {"r²SCAN+rVV10": -0.05}}], "rate_constants": {"about": "log₁₀ of rates in s⁻¹ over one saddle at one site, by harmonic transition-state theory. Each takes its method's energies, and r²SCAN+rVV10's quantum vibrations of the atoms that the zero-point terms cover, with those under 50 cm⁻¹ raised to that. The spread is that of the methods with dispersion. It isn't the whole error, since tunnelling, other paths, anharmonic motion and the other atoms' entropy are left out. None is given where a barrier is too low for the theory, or from a molecule that the method binds by under 3kT. They haven't been checked against measurements, and aren't rates of growth or etching.", "tables": [{"of": "From the adsorbed complex over the saddle. The molecule can desorb instead, so this doesn't rank gases by how readily they react. The products lie above this saddle, so the whole step can be far slower.", "rates": [{"celsius": 100, "log10_per_second": {"r²SCAN+rVV10": -0.4, "HSE06-D3(BJ)": -1.9, "rev-vdW-DF2": -0.5, "RPBE": null}, "spread_in_decades": 1.5}, {"celsius": 200, "log10_per_second": {"r²SCAN+rVV10": 2.4, "HSE06-D3(BJ)": 1.2, "rev-vdW-DF2": 2.2, "RPBE": null}, "spread_in_decades": 1.2}, {"celsius": 300, "log10_per_second": {"r²SCAN+rVV10": 4.1, "HSE06-D3(BJ)": 3.2, "rev-vdW-DF2": 4.1, "RPBE": null}, "spread_in_decades": 0.9}, {"celsius": 400, "log10_per_second": {"r²SCAN+rVV10": 5.4, "HSE06-D3(BJ)": 4.6, "rev-vdW-DF2": 5.3, "RPBE": null}, "spread_in_decades": 0.8}]}, {"of": "Backwards from the path's end over the saddle. The molecule can desorb instead, so this doesn't rank gases by how readily they react.", "rates": [{"celsius": 100, "log10_per_second": {"r²SCAN+rVV10": 4.0, "HSE06-D3(BJ)": 5.9, "rev-vdW-DF2": 3.3, "RPBE": 3.5}, "spread_in_decades": 2.6}, {"celsius": 200, "log10_per_second": {"r²SCAN+rVV10": 6.0, "HSE06-D3(BJ)": 7.4, "rev-vdW-DF2": 5.4, "RPBE": 5.6}, "spread_in_decades": 2.0}, {"celsius": 300, "log10_per_second": {"r²SCAN+rVV10": 7.3, "HSE06-D3(BJ)": 8.4, "rev-vdW-DF2": 6.8, "RPBE": 6.9}, "spread_in_decades": 1.6}, {"celsius": 400, "log10_per_second": {"r²SCAN+rVV10": 8.2, "HSE06-D3(BJ)": 9.2, "rev-vdW-DF2": 7.8, "RPBE": 7.9}, "spread_in_decades": 1.4}]}]}, "notes": ["VASP ended with another total moment in the path's end, so its values from there aren't repeats of the same electronic state, and are left out."], "states": {"about": "All of these are r²SCAN+rVV10's, unless a key names another method. An atom's number is its place in the cell, and a bonded neighbour is any atom within about 1.3 times the sum of the covalent radii, which at a saddle can be a mere contact. Energies count from the surface before the step, with any arriving gas far away. An imaginary wavenumber is from DFT's curvature along a direction that the optimiser's model gave, so its size is a lower limit. Stiff vibrations are the harmonic ones above 1300 cm⁻¹, of the atoms around the reacting bonds alone. Atoms' moments are Hirshfeld's. A slab's gap and edges are those of the whole thin slab at its k-points, surface states and underside included, so they aren't the material's own. Where a molecule has no bound empty level, its LUMO is a state of its box. The dipole is the whole cell's, and is positive where its positive end is on top.", "in_order": [{"state": "the surface before the step", "is": "a minimum", "lengths_Å": {"O105–H109": 0.96}, "stiff_vibrations_per_cm": [3799], "bonded_neighbours_Å": {"O105": "H109 0.96, Si81 1.63", "H109": "O105 0.96"}, "bader_charges_e": {"O105": -1.45, "H109": 0.62}, "gap_eV": {"r²SCAN+rVV10": 6.72, "HSE06-D3(BJ)": 7.77}, "band_edges_from_the_vacuum_eV": {"r²SCAN+rVV10": {"highest_filled": -8.31, "lowest_empty": -1.59}, "HSE06-D3(BJ)": {"highest_filled": -9.17, "lowest_empty": -1.4}}, "dipole_e_Å": -0.08}, {"state": "the arriving gas", "is": "a molecule of VC₁₀H₁₀", "lengths_Å": {"V113–C124": 2.26, "V113–C125": 2.27, "V113–C126": 2.27, "V113–C127": 2.27, "V113–C128": 2.27}, "bonded_neighbours_Å": {"V113": "10 C at 2.26 to 2.27", "C124": "H129 1.08, C128 1.42, C125 1.42, V113 2.26", "C125": "H130 1.08, C126 1.42, C124 1.42, V113 2.27", "C126": "H131 1.08, C125 1.42, C127 1.42, V113 2.27", "C127": "H132 1.08, C128 1.42, C126 1.42, V113 2.27", "C128": "H133 1.08, C127 1.42, C124 1.42, V113 2.27"}, "bader_charges_e": {"V113": 1.26, "C124": -0.16, "C125": -0.16, "C126": -0.16, "C127": -0.16, "C128": -0.16}, "moments_muB": {"molecule": 3.0, "V113": 2.56}, "homo_lumo_gap_eV": {"r²SCAN+rVV10": 2.53, "HSE06-D3(BJ)": 4.03}}, {"state": "the adsorbed complex", "is": "a minimum off the path, the lowest that was found with the gas whole, which may lie at another site", "energy_eV": -0.74, "lengths_Å": {"V113–C124": 2.28, "V113–C125": 2.28, "V113–C126": 2.27, "V113–C127": 2.25, "V113–C128": 2.26, "C116–H110": 2.28, "C127–H104": 2.37}, "bonded_neighbours_Å": {"H104": "O100 0.96", "H110": "O106 0.97", "V113": "10 C at 2.25 to 2.28", "C116": "H121 1.08, C117 1.42, C115 1.43, V113 2.25", "C124": "H129 1.08, C128 1.42, C125 1.42, V113 2.28", "C125": "H130 1.08, C126 1.42, C124 1.42, V113 2.28", "C126": "H131 1.08, C125 1.42, C127 1.42, V113 2.27", "C127": "H132 1.08, C126 1.42, C128 1.42, V113 2.25", "C128": "H133 1.08, C124 1.42, C127 1.42, V113 2.26"}, "bader_charges_e": {"H104": 0.62, "H110": 0.62, "V113": 1.27, "C116": -0.2, "C124": -0.16, "C125": -0.16, "C126": -0.17, "C127": -0.2, "C128": -0.17, "sum over the atoms from the gas": 0.04}, "moments_muB": {"cell": 3.0, "V113": 2.56}, "gap_eV": {"r²SCAN+rVV10": 2.49, "HSE06-D3(BJ)": 4.02}, "dipole_e_Å": 0.21}, {"state": "the path's start", "is": "a minimum", "energy_eV": -0.68, "lengths_Å": {"H109–C124": 4.3, "V113–O105": 4.39, "O105–H109": 0.96, "V113–C124": 2.26, "V113–C125": 2.26, "V113–C126": 2.26, "V113–C127": 2.26, "V113–C128": 2.26}}, {"state": "the saddle", "is": "a saddle", "energy_eV": 0.37, "lengths_Å": {"H109–C124": 1.39, "V113–O105": 2.08, "O105–H109": 1.24, "V113–C124": 2.96, "V113–C125": 2.66, "V113–C126": 2.3, "V113–C127": 2.39, "V113–C128": 2.82}, "angles_deg": {"O105–H109–C124": 155, "V113–C124–H109": 55, "H109–O105–V113": 92, "C124–V113–O105": 58, "C125–V113–O105": 79, "C126–V113–O105": 108, "C127–V113–O105": 100, "C128–V113–O105": 71}, "imaginary_wavenumber_per_cm": 1166, "bonded_neighbours_Å": {"O105": "H109 1.24, Si81 1.61, V113 2.08", "H109": "O105 1.24, C124 1.39", "V113": "O105 2.08, C116 2.25, C117 2.25, C115 2.27, C118 2.27, C114 2.29, C126 2.30, C127 2.39", "C124": "H129 1.08, H109 1.39, C128 1.44, C125 1.45", "C125": "H130 1.08, C126 1.40, C124 1.45", "C126": "H131 1.08, C125 1.40, C127 1.44, V113 2.30", "C127": "H132 1.08, C128 1.39, C126 1.44, V113 2.39", "C128": "H133 1.08, C127 1.39, C124 1.44"}, "bader_charges_e": {"O105": -1.51, "H109": 0.46, "V113": 1.36, "C124": -0.21, "C125": -0.14, "C126": -0.17, "C127": -0.17, "C128": -0.06}, "moments_muB": {"cell": 3.0, "V113": 2.53}, "gap_eV": {"r²SCAN+rVV10": 2.09, "HSE06-D3(BJ)": 3.47}, "dipole_e_Å": 0.3}, {"state": "the path's end", "is": "a minimum", "energy_eV": -0.44, "lengths_Å": {"H109–C124": 1.09, "V113–O105": 1.97, "O105–H109": 2.3, "V113–C124": 2.83, "V113–C125": 2.48, "V113–C126": 2.27, "V113–C127": 2.28, "V113–C128": 2.5}, "bonded_neighbours_Å": {"O105": "Si81 1.59, V113 1.97", "H109": "C124 1.09", "V113": "O105 1.97, 9 C at 2.27 to 2.50", "C124": "H109 1.09, H129 1.11, C128 1.50, C125 1.50", "C125": "H130 1.08, C126 1.38, C124 1.50, V113 2.48", "C126": "H131 1.08, C125 1.38, C127 1.45, V113 2.27", "C127": "H132 1.08, C128 1.38, C126 1.45, V113 2.28", "C128": "H133 1.08, C127 1.38, C124 1.50, V113 2.50"}, "bader_charges_e": {"O105": -1.55, "H109": 0.09, "V113": 1.47, "C124": 0.03, "C125": -0.14, "C126": -0.15, "C127": -0.15, "C128": -0.11}, "moments_muB": {"cell": 3.0, "V113": 2.26, "C128": 0.16, "C125": 0.15}, "gap_eV": {"r²SCAN+rVV10": 1.18, "HSE06-D3(BJ)": 2.47}, "dipole_e_Å": 0.74}, {"state": "the surface after the step", "is": "a minimum", "lengths_Å": {"V113–O105": 1.87}, "bonded_neighbours_Å": {"O105": "Si81 1.61, V113 1.87", "V113": "O105 1.87, C116 2.20, C117 2.22, C115 2.24, C118 2.28, C114 2.29"}, "bader_charges_e": {"O105": -1.52, "V113": 1.29}, "moments_muB": {"cell": 3.0, "V113": 2.72}, "gap_eV": {"r²SCAN+rVV10": 2.4, "HSE06-D3(BJ)": 4.04}, "band_edges_from_the_vacuum_eV": {"r²SCAN+rVV10": {"highest_filled": -4.69, "lowest_empty": -2.28}, "HSE06-D3(BJ)": {"highest_filled": -5.64, "lowest_empty": -1.6}}, "dipole_e_Å": 0.38}, {"state": "the leaving gas", "is": "a molecule of C₅H₆", "lengths_Å": {"H109–C124": 1.1}, "bonded_neighbours_Å": {"H109": "C124 1.10", "C124": "H129 1.10, H109 1.10, C128 1.50, C125 1.50", "C125": "H130 1.08, C126 1.35, C124 1.50", "C126": "H131 1.08, C125 1.35, C127 1.46", "C127": "H132 1.08, C128 1.35, C126 1.46", "C128": "H133 1.08, C127 1.35, C124 1.50"}, "bader_charges_e": {"H109": 0.03, "C124": 0.02, "C125": -0.05, "C126": -0.04, "C127": -0.04, "C128": -0.05}, "homo_lumo_gap_eV": {"r²SCAN+rVV10": 4.15, "HSE06-D3(BJ)": 5.0}}]}, "structures": {"about": "Positions in Å of the reacting groups and the atoms that hold them, with the vacuum along +z. The slab is periodic in its plane, so two bonded atoms may be printed a cell apart. The minima and saddles are r²SCAN+rVV10's.", "the path's start": "Si81 5.01 12.20 12.74; O105 4.66 11.49 14.16; H109 4.99 10.59 14.30; V113 4.34 14.77 17.06; C114 5.18 16.85 16.66; C115 4.30 16.50 15.60; C116 4.84 15.36 14.94; C117 6.06 15.01 15.59; C118 6.26 15.93 16.66; H119 5.04 17.67 17.35; H120 3.38 16.99 15.34; H121 4.40 14.86 14.10; H122 6.70 14.18 15.33; H123 7.10 15.93 17.34; C124 2.93 13.02 17.19; C125 2.31 14.14 17.80; C126 3.09 14.51 18.92; C127 4.20 13.62 19.00; C128 4.10 12.70 17.93; H129 2.58 12.50 16.31; H130 1.40 14.63 17.46; H131 2.88 15.33 19.59; H132 4.98 13.65 19.75; H133 4.79 11.90 17.70", "the saddle": "Si81 5.07 12.23 12.83; O105 4.83 11.75 14.34; H109 4.42 10.74 14.92; V113 4.76 12.86 16.09; C114 4.64 14.75 17.38; C115 3.96 14.98 16.16; C116 4.90 14.88 15.10; C117 6.17 14.57 15.68; C118 6.00 14.48 17.08; H119 4.19 14.75 18.36; H120 2.91 15.20 16.04; H121 4.68 14.98 14.05; H122 7.09 14.39 15.14; H123 6.77 14.25 17.80; C124 3.97 10.00 16.01; C125 3.04 10.91 16.65; C126 3.70 11.58 17.69; C127 5.06 11.12 17.71; C128 5.21 10.15 16.73; H129 3.68 9.09 15.49; H130 1.99 11.00 16.43; H131 3.24 12.26 18.39; H132 5.82 11.44 18.41; H133 6.13 9.63 16.49", "the path's end": "Si81 5.00 12.26 12.84; O105 4.61 11.73 14.28; H109 3.93 9.67 15.06; V113 4.62 12.49 16.10; C114 4.56 14.34 17.46; C115 3.87 14.67 16.26; C116 4.81 14.60 15.20; C117 6.07 14.22 15.74; C118 5.91 14.06 17.14; H119 4.12 14.30 18.45; H120 2.83 14.92 16.16; H121 4.58 14.77 14.16; H122 6.98 14.05 15.18; H123 6.68 13.77 17.83; C124 3.88 9.76 16.15; C125 2.93 10.78 16.70; C126 3.52 11.42 17.77; C127 4.92 11.04 17.83; C128 5.17 10.16 16.80; H129 3.59 8.75 16.51; H130 1.89 10.85 16.41; H131 3.02 12.09 18.46; H132 5.63 11.40 18.56; H133 6.13 9.71 16.58"}, "run_times": ["search for the step's paths with the learned potential PET-MAD and D3(BJ) (133 atoms): 4,787 s on 16 vCPUs (AMD EPYC).", "first guesses at the step's saddles with the learned potential PET-MAD and D3(BJ) (133 atoms): 546 s on 16 vCPUs (AMD EPYC).", "searches for saddles and their ends with a learned potential, and not DFT, 3 runs (133 atoms): 40 to 157 s each on one shared H100.", "relaxations with a learned potential, and not DFT, 2 runs (122 to 133 atoms): 23 to 47 s each on one shared H100.", "checks of the proposed structures with the learned potential PET-MAD and D3(BJ), 2 runs (133 atoms): 73 to 485 s each on 8 vCPUs (Intel Xeon).", "r²SCAN+rVV10 relaxation in our DFT code, with the learned potential PET-MAD choosing the steps, 14 runs (112 to 133 atoms): 40 to 4,592 s each on 16 vCPUs (AMD EPYC, Intel Xeon).", "r²SCAN+rVV10 single point in our DFT code, with a search for lower electronic states, 19 runs (112 to 133 atoms): 43 to 720 s each on 16 vCPUs (AMD EPYC, Intel Xeon, Intel Xeon 6975P-C, Intel Xeon Platinum 8488C).", "r²SCAN+rVV10 relaxation of a molecule in our DFT code, with the learned potential PET-MAD choosing the steps (21 atoms): 104 s on 16 vCPUs (Intel Xeon).", "r²SCAN+rVV10 single point of a molecule in our DFT code, with a search for lower electronic states, 2 runs (21 atoms): 66 to 124 s each on 16 vCPUs (Intel Xeon).", "r²SCAN+rVV10 search for saddles and their ends in our DFT code, with the learned potential PET-MAD choosing the steps (133 atoms): 14,169 s on 16 vCPUs (Intel Xeon).", "search for the lowest product with the learned potential PET-MAD and D3(BJ) (133 atoms): 468 s on 16 vCPUs (AMD EPYC).", "r²SCAN+rVV10 relaxation of a molecule in our DFT code, with the learned potential PET-MAD choosing the steps, 2 runs (11 atoms): 18 to 43 s each on 8 vCPUs (AMD EPYC, Intel Xeon).", "r²SCAN+rVV10 single point of a molecule in our DFT code, with a search for lower electronic states, 3 runs (11 atoms): 28 to 87 s each on 8 vCPUs (AMD EPYC, Intel Xeon).", "rev-vdW-DF2 single point in our DFT code, with a search for lower electronic states, 2 runs (112 to 122 atoms): 34 to 60 s each on 16 vCPUs (AMD EPYC).", "RPBE single point in our DFT code, with a search for lower electronic states, 2 runs (112 to 122 atoms): 29 to 86 s each on 16 vCPUs (AMD EPYC, Intel Xeon).", "HSE06-D3(BJ) single point in our DFT code, with a search for lower electronic states (122 atoms): 23 s on one H100.", "ωB97M-V single point in our DFT code, with a search for lower electronic states (122 atoms): 47 s on one H100.", "rev-vdW-DF2 single point of a molecule in our DFT code, with a search for lower electronic states (21 atoms): 43 s on 16 vCPUs (Intel Xeon).", "RPBE single point of a molecule in our DFT code, with a search for lower electronic states (21 atoms): 62 s on 16 vCPUs (Intel Xeon).", "HSE06-D3(BJ) single point of a molecule in our DFT code, with a search for lower electronic states (21 atoms): 9 s on one H100.", "rev-vdW-DF2 single point of a molecule in our DFT code, with a search for lower electronic states (11 atoms): 50 s on 8 vCPUs (Intel Xeon).", "RPBE single point of a molecule in our DFT code, with a search for lower electronic states (11 atoms): 10 s on 8 vCPUs (AMD EPYC).", "HSE06-D3(BJ) single point of a molecule in our DFT code, with a search for lower electronic states (11 atoms): 56 s on 8 vCPUs (Intel Xeon).", "HSE06-D3(BJ) single point in our DFT code, with a search for lower electronic states (112 atoms): 18 s on one H200.", "rev-vdW-DF2 single points on 4 structures in our DFT code, with a search for lower electronic states (133 atoms): 531 s on 16 vCPUs (Intel Xeon).", "RPBE single points on 4 structures in our DFT code, with a search for lower electronic states (133 atoms): 558 s on 16 vCPUs (Intel Xeon).", "HSE06-D3(BJ) single points on 4 structures in our DFT code, with a search for lower electronic states (133 atoms): 68 s on one H100.", "r²SCAN+rVV10 single points on 4 structures in our DFT code, with a search for lower electronic states (133 atoms): 851 s on 16 vCPUs (AMD EPYC).", "r²SCAN+rVV10 force constants by finite differences in our DFT code, 6 runs (21 to 133 atoms): 117 to 3,968 s each on 16 vCPUs (AMD EPYC, Intel Xeon).", "r²SCAN+rVV10 force constants by finite differences in our DFT code (11 atoms): 376 s on 8 vCPUs (Intel Xeon)."]}